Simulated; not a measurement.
{"material": "amorphous SiO₂/largely crystalline HfO₂ with an oxide layer of 75% Li and 25% Ca", "family": "dipole layers between amorphous silica and largely crystalline hafnia", "design": {"dopant": "Li", "codopant": "Ca", "share": 25}, "added_cations_1e14_per_cm2": {"Ca": 1.81, "Li": 5.44}, "method": "Learned potentials made this structure. NEP89 quenched the two films, and PET-MAD relaxed them, and then, with every mass set to 25 u, melted the middle of the stack at 5000 K, held it at 3200 K for 4.5 ps, cooled it to 1400 K in 9 ps and then to 100 K, and relaxed it. r²SCAN at 500 eV (PAW, Γ point, dipole correction) then relaxed it for up to 12 steps, towards 0.12 eV/Å. Atoms tagged 0 stayed where the potentials put them, and those tagged 2 moved as one body. The undoped stacks' and crystalline oxides' values were calculated beforehand in the DFT code, with the same PAW files. A threshold shift is the vacuum step of a blank, which is the same stack with a layer of HfO₂, less this stack's.", "check_against_measurements": "This method missed its check: for six elements, differences between mean shifts were 0.32 V off, where 0.25 was allowed and predicting no change gives 0.44. That supports a large change's direction, and not its size. The other quantities are unchecked. No measured shift was compared for Ca. No measured shift was compared for Li.", "limits": "There is no silicon channel, gate metal or fixed charge, and the layer was put at the interface by hand. The potentials have no explicit long-range electrostatics. PET-MAD's energies favour large dipoles more than r²SCAN's do, so it probably exaggerates differences between layers. The slab's free faces can set its gap. The melt's height is fixed by an assumed volume for each oxide, which the added thickness mostly repeats.", "note": "This is one small glass. Its step scatters from glass to glass by 0.6 to 1.2 V, depending on the layer, so only the mean of many is a prediction. A state's shares are as the DFT code divides it among the atoms, and another division would give other shares.", "zero_of_the_shifts": "The blank only adds HfO₂ to HfO₂, which should shift nothing, yet its vacuum step lies 0.26 ± 0.05 V from that of the stack with no layer, for an unknown cause. So the zero of these shifts is unsure by about that much, and those from the blank were mostly more negative than the measured ones.", "threshold_shift_of_all_cells_V": {"mean": -0.872, "standard_error": 0.086, "cells": 127, "mean_from_the_stack_with_no_layer": -0.613}, "r2SCAN": {"vacuum_step_hafnia_less_silica_eV": 0.112, "slab_gap_eV": 3.963, "highest_filled_state_shares": {"O": 0.95, "Si": 0.0, "Hf": 0.05, "Li": 0.0, "Ca": 0.0}, "lowest_empty_state_shares": {"O": 0.68, "Si": 0.19, "Hf": 0.08, "Li": 0.04, "Ca": 0.01}, "threshold_shift_V": -1.402, "largest_force_left_eV_per_angstrom": 0.22, "dopants": {"Ca": {"effective_coordination_number": 5.2, "oxygen_bond_angstrom": 2.318, "share_of_its_oxygens_on_Si": 0.18, "share_of_its_oxygens_on_Hf": 0.91}, "Li": {"effective_coordination_number": 3.06, "oxygen_bond_angstrom": 1.95, "share_of_its_oxygens_on_Si": 0.57, "share_of_its_oxygens_on_Hf": 0.71}}, "Si_O_Si_bridges": 43, "oxygens_on_one_Si": 10, "O_O_bonds": 0}, "structure_from_the_learned_potentials": {"cell_angstrom": [10.5, 10.5, 28.0], "elements": "O Si O Si O O O Si Si Si Si O O O O O O O Si O O O O O O O O Si Si O O O Si Si Si Si O O O O O Si O Si Si O O Si O O O Si Si Si O O Si O O O O O O O O O O Si Si O O Si O O O Hf Hf O O O O Hf Hf O O Hf O O O Hf Hf O Hf O O O O O O Hf Hf Hf O Hf Hf O O O O O O O O O Hf Hf Hf O O O O Hf Hf O O O Hf O O Hf O Hf Hf O Hf O O O O Hf O O O O Li Li Li Ca Li O Li O O Li Ca O O", "tags": "0001110010001000011100110010001011000011000011100001111111001111101111101221112211222212211111211122221112111111111222212222221111212121221222221111111111111", "positions_angstrom": [[5.39, 8.342, 5.958], [2.246, 3.444, 6.042], [2.34, 6.485, 8.026], [3.437, 1.682, 14.164], [9.074, 5.407, 10.754], [6.338, 9.454, 12.948], [1.194, 2.421, 5.324], [0.856, 8.887, 6.54], [8.962, 4.181, 9.682], [4.861, 2.137, 6.656], [2.404, 6.354, 6.397], [0.125, 1.775, 7.649], [9.862, 9.692, 10.38], [1.341, 10.381, 6.103], [5.27, 7.155, 8.274], [6.27, 3.005, 6.668], [5.158, 4.375, 8.517], [3.707, 3.273, 10.458], [2.495, 2.631, 11.298], [5.833, 6.715, 13.388], [3.773, 2.955, 5.749], [7.704, 4.504, 8.552], [8.843, 10.106, 12.854], [3.458, 6.168, 11.537], [3.962, 6.274, 6.028], [1.108, 8.76, 8.138], [2.609, 8.185, 10.019], [6.443, 4.4, 7.521], [5.823, 9.786, 6.572], [7.312, 9.922, 5.983], [7.401, 10.362, 10.643], [1.628, 7.661, 5.802], [3.726, 7.754, 11.124], [7.044, 2.841, 11.42], [0.986, 2.712, 8.629], [5.941, 8.342, 9.129], [6.418, 5.698, 6.529], [5.719, 9.681, 8.2], [2.889, 1.649, 12.527], [9.414, 7.738, 11.952], [4.353, 1.982, 8.208], [0.433, 1.247, 6.146], [5.031, 0.62, 6.098], [8.786, 10.09, 6.536], [9.961, 9.271, 12.004], [2.593, 0.411, 14.934], [7.176, 8.203, 15.088], [1.553, 7.498, 9.04], [9.752, 8.802, 6.272], [9.444, 0.815, 5.684], [1.853, 4.984, 5.707], [2.265, 5.418, 12.497], [10.16, 6.499, 11.214], [5.953, 8.196, 13.975], [0.882, 9.567, 12.617], [1.835, 3.951, 11.927], [7.334, 0.0, 12.273], [6.07, 2.398, 10.177], [0.121, 3.906, 9.277], [8.699, 10.322, 8.151], [7.582, 8.245, 9.304], [5.207, 8.1, 10.542], [6.592, 4.146, 12.177], [0.284, 6.916, 9.77], [1.588, 1.912, 10.011], [2.088, 3.343, 7.641], [2.809, 5.457, 13.994], [8.392, 9.648, 9.585], [4.835, 3.008, 9.365], [8.49, 2.926, 10.59], [7.148, 1.589, 12.501], [5.295, 6.881, 6.672], [5.782, 9.686, 16.938], [7.669, 0.687, 22.672], [7.341, 9.437, 20.858], [7.099, 4.506, 17.142], [7.376, 0.606, 17.388], [0.782, 7.38, 18.84], [10.11, 0.692, 22.621], [4.812, 9.444, 20.662], [7.718, 4.008, 15.213], [1.583, 7.647, 16.899], [0.978, 4.187, 21.147], [2.418, 4.186, 22.674], [4.859, 7.692, 22.62], [8.815, 5.937, 22.247], [9.099, 3.794, 17.465], [7.669, 4.187, 22.676], [2.092, 2.437, 20.859], [10.241, 2.344, 18.619], [2.162, 4.57, 15.807], [8.378, 1.177, 15.635], [9.451, 3.005, 15.616], [6.229, 2.489, 16.986], [2.419, 0.686, 22.673], [5.952, 0.718, 19.031], [4.496, 8.582, 14.678], [1.031, 0.812, 18.988], [7.341, 2.439, 20.86], [3.563, 5.937, 22.248], [3.564, 9.436, 22.247], [6.228, 4.189, 21.148], [0.579, 5.819, 16.751], [10.103, 5.8, 18.479], [6.939, 7.813, 17.127], [2.091, 9.437, 20.859], [3.65, 0.926, 17.867], [5.735, 7.854, 18.821], [0.491, 1.961, 16.716], [0.653, 4.163, 19.068], [8.614, 1.313, 18.652], [6.024, 4.215, 18.926], [8.295, 9.276, 17.305], [5.929, 6.007, 16.592], [4.746, 2.574, 18.4], [0.978, 0.687, 21.148], [8.815, 2.438, 22.249], [10.11, 4.193, 22.617], [10.064, 2.444, 20.663], [1.529, 7.819, 14.848], [7.67, 7.687, 22.673], [0.979, 7.688, 21.145], [8.814, 9.437, 22.248], [2.419, 7.686, 22.671], [10.063, 9.446, 20.661], [10.062, 5.946, 20.662], [4.617, 9.643, 18.56], [3.086, 6.319, 16.549], [0.595, 9.473, 16.559], [2.499, 9.138, 13.913], [2.091, 5.936, 20.859], [1.774, 0.414, 17.16], [6.228, 7.687, 21.147], [2.923, 8.99, 17.709], [6.228, 0.687, 21.147], [8.212, 6.271, 17.818], [7.341, 5.936, 20.861], [10.11, 7.692, 22.618], [3.443, 3.818, 17.592], [3.564, 2.436, 22.249], [4.814, 2.443, 20.665], [4.859, 4.191, 22.62], [4.86, 0.689, 22.619], [4.812, 5.946, 20.663], [6.478, 2.269, 14.832], [4.87, 10.298, 15.418], [5.393, 5.548, 12.034], [4.327, 5.863, 18.386], [1.162, 10.365, 9.852], [0.431, 3.958, 14.86], [4.263, 6.55, 15.012], [3.025, 2.988, 14.957], [4.96, 1.295, 14.313], [7.032, 5.151, 13.751], [9.234, 9.516, 15.279], [0.879, 6.214, 12.219], [3.504, 8.754, 12.298]]}, "structure_after_r2SCAN": {"cell_angstrom": [10.5, 10.5, 28.0], "elements": "O Si O Si O O O Si Si Si Si O O O O O O O Si O O O O O O O O Si Si O O O Si Si Si Si O O O O O Si O Si Si O O Si O O O Si Si Si O O Si O O O O O O O O O O Si Si O O Si O O O Hf Hf O O O O Hf Hf O O Hf O O O Hf Hf O Hf O O O O O O Hf Hf Hf O Hf Hf O O O O O O O O O Hf Hf Hf O O O O Hf Hf O O O Hf O O Hf O Hf Hf O Hf O O O O Hf O O O O Li Li Li Ca Li O Li O O Li Ca O O", "tags": "0001110010001000011100110010001011000011000011100001111111001111101111101221112211222212211111211122221112111111111222212222221111212121221222221111111111111", "positions_angstrom": [[5.39, 8.342, 5.958], [2.246, 3.444, 6.042], [2.34, 6.485, 8.026], [3.108, 1.854, 14.141], [9.062, 5.434, 10.735], [6.17, 9.678, 12.916], [1.194, 2.421, 5.324], [0.856, 8.887, 6.54], [8.979, 4.198, 9.672], [4.861, 2.137, 6.656], [2.404, 6.354, 6.397], [0.125, 1.775, 7.649], [9.778, 9.698, 10.359], [1.341, 10.381, 6.103], [5.27, 7.155, 8.274], [6.27, 3.005, 6.668], [5.158, 4.375, 8.517], [3.763, 3.303, 10.499], [2.444, 2.774, 11.259], [5.848, 6.923, 13.093], [3.773, 2.955, 5.749], [7.704, 4.504, 8.552], [8.733, 10.161, 12.796], [3.423, 6.367, 11.644], [3.962, 6.274, 6.028], [1.108, 8.76, 8.138], [2.632, 8.206, 9.97], [6.443, 4.4, 7.521], [5.823, 9.786, 6.572], [7.312, 9.922, 5.983], [7.322, 10.416, 10.576], [1.628, 7.661, 5.802], [3.706, 7.912, 11.143], [7.028, 2.917, 11.345], [0.986, 2.712, 8.629], [5.941, 8.342, 9.129], [6.418, 5.698, 6.529], [5.719, 9.681, 8.2], [2.635, 1.715, 12.478], [9.324, 7.774, 11.94], [4.353, 1.982, 8.208], [0.433, 1.247, 6.146], [5.031, 0.62, 6.098], [8.786, 10.09, 6.536], [9.853, 9.315, 11.943], [2.352, 0.517, 14.868], [6.929, 8.394, 15.027], [1.553, 7.498, 9.04], [9.752, 8.802, 6.272], [9.444, 0.815, 5.684], [1.853, 4.984, 5.707], [2.214, 5.574, 12.526], [10.111, 6.552, 11.212], [5.816, 8.321, 13.832], [0.808, 9.664, 12.466], [1.863, 4.133, 11.869], [7.243, 0.111, 12.193], [6.104, 2.395, 10.099], [0.121, 3.906, 9.277], [8.699, 10.322, 8.151], [7.568, 8.247, 9.308], [5.195, 8.153, 10.544], [6.542, 4.266, 12.0], [0.289, 6.924, 9.784], [1.612, 2.018, 10.02], [2.088, 3.343, 7.641], [2.676, 5.6, 14.044], [8.358, 9.669, 9.568], [4.835, 3.011, 9.358], [8.507, 2.956, 10.591], [7.092, 1.696, 12.452], [5.295, 6.881, 6.672], [5.34, 9.964, 16.793], [7.151, 1.022, 22.532], [6.823, 9.772, 20.719], [6.653, 4.802, 16.994], [6.913, 0.928, 17.271], [0.29, 7.702, 18.701], [9.592, 1.027, 22.481], [4.294, 9.778, 20.522], [7.3, 4.293, 15.082], [1.148, 7.912, 16.798], [0.46, 4.522, 21.007], [1.9, 4.52, 22.534], [4.341, 8.026, 22.481], [8.297, 6.272, 22.107], [8.659, 4.103, 17.315], [7.151, 4.522, 22.536], [1.574, 2.772, 20.72], [9.784, 2.656, 18.484], [1.765, 4.793, 15.762], [7.919, 1.476, 15.513], [9.042, 3.303, 15.481], [5.772, 2.804, 16.849], [1.901, 1.021, 22.534], [5.475, 1.045, 18.88], [4.311, 8.633, 14.491], [0.543, 1.106, 18.846], [6.823, 2.773, 20.72], [3.045, 6.271, 22.108], [3.046, 9.77, 22.107], [5.71, 4.523, 21.009], [0.132, 6.11, 16.623], [9.644, 6.106, 18.353], [6.529, 8.109, 17.061], [1.573, 9.772, 20.719], [3.171, 1.231, 17.775], [5.277, 8.164, 18.71], [0.05, 2.232, 16.572], [0.186, 4.475, 18.926], [8.131, 1.677, 18.511], [5.545, 4.529, 18.774], [7.843, 9.602, 17.242], [5.478, 6.315, 16.451], [4.298, 2.867, 18.273], [0.46, 1.022, 21.008], [8.297, 2.772, 22.109], [9.592, 4.527, 22.478], [9.546, 2.779, 20.523], [1.305, 8.012, 14.724], [7.152, 8.022, 22.533], [0.461, 8.022, 21.006], [8.296, 9.772, 22.108], [1.901, 8.02, 22.532], [9.545, 9.781, 20.522], [9.544, 6.281, 20.522], [4.16, 9.953, 18.417], [2.642, 6.572, 16.527], [0.187, 9.724, 16.369], [2.376, 9.265, 13.866], [1.573, 6.27, 20.719], [1.325, 0.679, 17.058], [5.71, 8.022, 21.008], [2.468, 9.282, 17.595], [5.71, 1.021, 21.007], [7.746, 6.552, 17.708], [6.824, 6.271, 20.721], [9.592, 8.027, 22.478], [2.966, 4.086, 17.45], [3.046, 2.771, 22.109], [4.296, 2.778, 20.525], [4.341, 4.526, 22.48], [4.342, 1.023, 22.48], [4.294, 6.28, 20.524], [6.157, 2.561, 14.76], [4.715, 10.48, 15.144], [5.418, 5.723, 11.763], [3.899, 6.164, 18.305], [2.041, 10.231, 11.113], [0.028, 4.259, 14.746], [3.979, 6.718, 15.196], [2.515, 3.108, 14.891], [4.661, 1.585, 14.238], [6.898, 5.35, 13.555], [8.809, 9.834, 15.234], [0.817, 6.333, 12.244], [3.36, 9.121, 12.104]]}, "run_times": ["melt and quench of 2 cells with the learned potential PET-MAD, 64 runs (157 atoms): 1,968 to 5,883 s each on 4 vCPUs (AMD EPYC, Intel Xeon).", "r²SCAN relaxation, 127 runs (157 atoms): 94 to 970 s each on 16 vCPUs (AMD EPYC, Intel Xeon).", "HSE06 single point, 4 runs (157 atoms): 369 to 795 s each on 16 vCPUs (AMD EPYC, Intel Xeon)."]}